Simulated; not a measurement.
{"formula": "PtAlGe", "space_group": "F-43m", "property": "Bader charges", "method": {"name": "r²SCAN, with Bader's analysis of the density", "program": "our DFT code", "known_error": "In our tests on over 100 crystals, our DFT code's and VASP's mean charges of an element differed by 0.01 e in the median, and by about 0.3 e at most, in perchlorates, where our DFT code's match a calculation with all the electrons."}, "notes": ["A Bader charge is not an oxidation state: in a salt it's usually smaller, and in an alloy it also counts how the atoms share the space.", "Our own script averages the atoms' charges, and gives any maximum of the density on a bond between two like atoms of a non-metal or metalloid to those atoms.", "Electrons between the atoms, as in an electride, count as an atom's unless the density has a maximum there.", "The values leave out spin–orbit coupling."], "structure": {"cell": {"a": 5.926}, "sites": [["Pt", "4a", 0, 0, 0], ["Al", "4c", 0.25, 0.25, 0.25], ["Ge", "4d", 0.75, 0.75, 0.75]], "relaxed_in": "r²SCAN", "starting_structure": "a calculated one from the Alexandria database"}, "values": {"mean_charges_e": {"Pt": -2.37, "Al": 2.07, "Ge": 0.3}, "mean_basin_volumes_Å3": {"Pt": 28.6, "Al": 6.5, "Ge": 16.9}}, "ground_state": {"method": "r²SCAN", "program": "our DFT code", "energy_above_hull_meV_per_atom": 55, "magnetic_order": "none"}, "run_times": {"this_property": ["Our DFT code, r²SCAN single point with Bader charges (3 atoms, 16×16×16 k-mesh): 12 s on 4 vCPUs (AMD EPYC)."]}}